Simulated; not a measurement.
{"fragment": "SiCHCH2", "formula": "SiC2H3", "face": "θ-CuAl₂(101)", "about": "Part of a network of reactions for the thermal atomic layer deposition of CuAl2 on itself. The slab was cut from the crystal at rev-vdW-DF2's lattice (a = 6.044, c = 4.870 Å), and is 6.3 Å thick, with its lowest 42% of atoms held and Al and Cu outermost. In rev-vdW-DF2 its surface energy is 20% above that of the lowest face that was tried, (001), at chemical potentials midway between those of the film's equilibria with its two neighbouring solids. In rev-vdW-DF2's tests of this slab with Cl, CO and an adatom, a finer k-mesh than the energies' moved an energy of adsorption by up to 0.03 eV (2.5%), a wider cell (where the site was the same) by 0.01 eV (1.1%), and more held layers by 0.11 eV (10.4%), where the percentages are of those energies' mean size. By rev-vdW-DF2's static energies this ending would take up more Al even at the film's Al-poor limit, so a lone fragment here binds to a face that would probably be partly covered. The film is taken to be this form of the crystal, though it may grow in another, or be amorphous.", "method": "Plane-wave PAW DFT. rev-vdW-DF2 made the structures and vibrations, from starts that learned potentials proposed, and r²SCAN+rVV10, optB88-vdW and RPBE are single points on those structures. optB88-vdW is close kin to rev-vdW-DF2, so their agreement shows little, and RPBE has no dispersion, so it binds large fragments too weakly. A star marks what is adsorbed. Each fragment is alone in its cell on a clean face, where a film that grows is crowded and rough. Energies are electronic, with no zero-point energy unless they say so. The slab is Al48Cu24, with its lowest 30 atoms held, in a cell of 1.41 nm² by 22.5 Å, with a dipole correction. Its k-mesh is 2×2 shifted for structures and 3×3 shifted for energies, which are extrapolated from a Gaussian smearing of 0.2 eV. Each energy had a search for lower electronic states. rev-vdW-DF2's also tested for a magnet, and the other methods have spin only where it found one. Free molecules and solids were relaxed in rev-vdW-DF2 too, in cells and meshes of their own, and each method has one cutoff for them and the slab. Atoms count as bonded within 1.22 times the sum of their covalent radii plus 0.1 Å, and hollows of different stacking aren't told apart. Wavenumbers are with the slab held still, so by the reduced mass the stretch of a bond to one of its atoms is too low, by up to about half where that atom is much the lighter.", "search": "The learned potential PET-MAD relaxed 112 starts, which were made by docking it at random sites. It then tried 64 changes to the lowest. Another learned potential relaxed 144 more starts. DFT relaxed 5 of the proposed structures.", "known_errors": ["Against 9 binding energies of H, O and small molecules on Ru, Rh and Ir, derived from measurements, the mean absolute error was 0.33 eV (29% of the mean size) in rev-vdW-DF2, 0.49 (43%) in r²SCAN+rVV10, 0.33 (29%) in optB88-vdW and 0.29 (25%) in RPBE. In rev-vdW-DF2, all of them were too strong. RPBE's error is mostly that of NH₃ and two alkanes, which it binds too weakly or not at all. In rev-vdW-DF2, 7 differences between them of over 0.2 eV (0.61 on average) were 25% off, and 100% had the right sign. So rev-vdW-DF2 missed our pass mark (0.2 eV and 25%, with differences under 50% off and 85% right in sign). Trends between faces are barely tested. No measured case had a halogen, a precursor or a large ligand, or was on Mo or a compound.", "A random 75 early fragments were searched again, about three times as hard and from another seed. In rev-vdW-DF2 that found a state over 0.1 eV lower (3% of a mean formation energy) in 6 of them, by at most 0.8 eV. The larger ones among them had had about 50 to 65 starts on PET-MAD, where later ones have 112."], "first_starts_that_became_something_else_on_PET-MAD": {"cyclo[CH2CHSi]*": 2}, "formation_energy_eV": {"reaction": "2 CH4(g) + SiH4(g) → SiCHCH2* + 4.5 H2(g)", "rev-vdW-DF2": 2.14, "r²SCAN+rVV10": 2.27, "optB88-vdW": 2.26, "RPBE": 3.05, "range": "0.91 eV, 37% of their mean size (0.13 eV without RPBE)", "signs": "agree"}, "in_rev-vdW-DF2": {"bonded": "C to 1 Al and 1 Cu; C to 1 Al; Si to 5 Al and 1 Cu", "bonds_to_the_slab_Å": {"C1–Al(s)": [2.12], "C1–Cu(s)": [2.35], "C4–Al(s)": [2.02], "Si6–Cu(s)": [2.4], "Si6–Al(s)": [2.54, 2.55, 2.62, 2.88, 3.04]}, "own_bonds_Å": {"C1–H2": 1.11, "C1–H3": 1.11, "C1–C4": 1.52, "C4–H5": 1.1, "C4–Si6": 1.9}, "bader_charge_e": -2.2, "bader_charges_e": {"C1": -0.61, "H2": -0.0, "H3": 0.01, "C4": -1.29, "H5": 0.03, "Si6": -0.35}, "work_function_eV": {"clean": 4.6, "with_it": 4.38}, "d_band_centre_of_the_bonded_atoms_when_clean_eV": -3.3, "largest_move_of_a_slab_atom_Å": 0.45, "poses_and_their_eV_above_it_on_the_structures_mesh": [["C to 1 Al and 1 Cu; C to 1 Al; Si to 5 Al and 1 Cu", 0.0], ["C to 1 Al (×2); Si to 4 Al and 1 Cu", 0.07], ["C to 1 Al and 1 Cu; C to 1 Al; Si to 5 Al and 1 Cu", 0.14], ["C to 1 Al; C to 1 Cu; Si to 2 Al and 1 Cu", 0.22], ["C to 1 Al; C to 1 Cu; Si to 4 Al and 1 Cu", 0.27]], "structure_Å": "C1 0.00 0.00 1.35; H2 -0.48 -0.90 1.79; H3 0.92 0.12 1.96; C4 -0.95 1.19 1.35; H5 -1.40 1.44 2.33; Si6 -0.22 2.75 0.56; Al(s) 1.04 0.19 -0.49; Cu(s) -0.88 -1.43 -0.30; Al(s) -2.35 0.93 -0.07; Al(s) 0.07 2.57 -1.96; Al(s) -2.05 4.18 -0.51; Cu(s) 2.04 2.59 -0.24; Al(s) 1.02 4.98 -0.02"}, "run_times": ["a search for a fragment's poses with the learned potential PET-MAD (78 atoms): 500 s on 16 vCPUs (AMD EPYC).", "relaxations with a learned potential, and not DFT (78 atoms): 8 s on one shared H100.", "rev-vdW-DF2 relaxation of a slab, 6 runs (72 to 78 atoms): 53 to 92 s each on 16 vCPUs (AMD EPYC, Intel Xeon).", "rev-vdW-DF2 single point on a slab, with a search for lower electronic states, 4 runs (72 to 78 atoms): 18 to 561 s each on 16 vCPUs (AMD EPYC, Intel Xeon).", "r²SCAN+rVV10 single point on a slab, with a search for lower electronic states, 2 runs (72 to 78 atoms): 152 to 255 s each on 16 vCPUs (Intel Xeon).", "optB88-vdW single point on a slab, with a search for lower electronic states, 2 runs (72 to 78 atoms): 28 to 36 s each on 16 vCPUs (AMD EPYC).", "RPBE single point on a slab, with a search for lower electronic states, 2 runs (72 to 78 atoms): 21 to 55 s each on 16 vCPUs (AMD EPYC).", "rev-vdW-DF2 force constants of an adsorbate by finite differences in the DFT code (78 atoms): 561 s on 16 vCPUs (Intel Xeon)."]}